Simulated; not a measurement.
{"step": "Ir(Me-amd)(CO)2* + O* → Ir(CO)2* + CH3NC(CH3)(O)NCH3*", "covered_by": "O*, 12 in the cell, or 7.4 a nm²", "abbreviations": {"Me-amd": "N,N'-dimethylacetamidinate, C4H9N2"}, "face": "Ir(111)", "about": "Part of a network of reactions for the thermal atomic layer deposition of Ir on itself. The slab was cut from the crystal at rev-vdW-DF2's lattice (a = 3.859 Å), and is 11.1 Å thick, with its lowest 67% of atoms held. In rev-vdW-DF2's tests of this slab with Cl, CO and an adatom, a finer k-mesh than the energies' moved an energy of adsorption by up to 0.02 eV (1.0%), a wider cell (where the site was the same) by 0.05 eV (2.3%), and more held layers by 0.06 eV (2.9%), where the percentages are of those energies' mean size.", "method": "Plane-wave PAW DFT in our DFT code. rev-vdW-DF2 made the structures and vibrations, from starts that learned potentials proposed, and r²SCAN+rVV10, optB88-vdW and RPBE are single points on those structures. optB88-vdW is close kin to rev-vdW-DF2, so their agreement shows little. RPBE has no dispersion, so it binds large fragments too weakly, to the slab and to each other. A star marks what is adsorbed. Energies are electronic, with no zero-point energy unless they say so. PET-MAD ran with D3 dispersion. The slab is Ir150, with its lowest 100 atoms held, in a cell of 1.61 nm² by 30 Å, with a dipole correction. Its k-mesh is 2×2 shifted for structures and 3×3 shifted for energies, which are extrapolated from a Gaussian smearing of 0.2 eV. Each energy had a search for lower electronic states. rev-vdW-DF2's also tested for a magnet, and the other methods have spin only where it found one. In a bond or a structure the slab's atoms are marked (s) and the layer's (l), and z is from the slab's highest atom under the layer alone. Atoms count as bonded within 1.22 times the sum of their covalent radii plus 0.1 Å, and hollows of different stacking aren't told apart. Wavenumbers are with the slab held still, so by the reduced mass the stretch of a bond to one of its atoms is too low, by up to about half where that atom is much the lighter. The layer is held still too, so the stretch of a heavy atom's bond to one of its light atoms can be several times too low. The layer's copies are spectators, and whatever the equation names is added to them. Every structure has that same count, which stay whole on the slab but are arranged anew, and its energy is taken against the layer alone, as its own search arranged it, which needn't be the lowest way. What is added can squeeze the spectators into the rest of a small cell, which can cost more than on a wide face at this coverage. Only a metal atom that is added, bare or in a complex, may bond to spectators, and not if one of its ligands is their like. Any other bond to one counts as another species, and so as another step. Whether such a layer would form, or last at a process's temperature, isn't tested here. Each reactant and product is at its lowest found, in a cell of its own with the whole layer. But Ir(Me-amd)(CO)2* was sought by landing the free molecule, so a lower form may lie behind a barrier. A path may pass through such a form, and the values still count from the given one.", "the_layer_alone_in_rev-vdW-DF2": {"copies_by_their_bonds": {"O to 3 Ir": 12}}, "search": "The learned potential PET-MAD began 64 scans, tried tops in 176 further arrangements of the spectators, and refined the lowest. DFT tried 2 of its lowest paths, and a lower one may exist. Moves between sites, of the spectators too, are taken to be faster than the step.", "known_errors": ["Against 15 barriers of small molecules on Ru, Rh, Ir and NiAl, derived from measurements (three are those of functionals that match molecular beams, one of them RPBE), the mean absolute error was 0.41 eV (46% of the mean size) in rev-vdW-DF2, 0.50 (55%) in r²SCAN+rVV10, 0.35 (39%) in optB88-vdW and 0.16 (18%) in RPBE. On average rev-vdW-DF2 put the 7 from the gas 0.56 eV (77%) too low, the 5 splittings on the surface 0.29 eV (31%) too low and the 3 recombinations 0.28 eV (22%) too high. In rev-vdW-DF2, 29 differences between them of over 0.2 eV (0.87 on average) were 58% off, and 86% had the right sign. So rev-vdW-DF2 missed our pass mark (0.2 eV and 25%, with differences under 50% off and 85% right in sign). RPBE met it. Trends between faces are barely tested. No measured case had a halogen, a precursor or a large ligand, or was on Mo or a silicide.", "In all 26 whole reactions that were checked against tabulated enthalpies (of metal halides, carbonyls and RuO₄), all four methods put the way from the gaseous precursor to the film too far uphill, by a mean 1.6 to 1.9 eV a molecule (47% to 57% of the mean size). Their spread doesn't show this error, and how it's shared among the steps is unknown.", "That check is of clean faces. Among spectators only two values were checked, water's binding among O on Ru and CO's barrier to burning among O on Rh (with 0.44 of a layer, against the measured 0.5), and the mean absolute error was 0.18 eV (20% of the mean size) in rev-vdW-DF2, 0.33 (37%) in r²SCAN+rVV10, 0.18 (21%) in optB88-vdW and 0.27 (30%) in RPBE. These are too few for a pass.", "A lower arrangement may exist. A fragment that is no step's reactant has seldom had such a start.", "Of 161 random states and tops on covered faces, a search twice as long from another seed found one lower by over 0.1 eV for 29 (18%), by 1.12 eV at most, and only a higher one for 25. It found one for 1 of the 2 that had none.", "In 14 random cases with no spin in the narrower cells, VASP's r²SCAN+rVV10 gave the saddles' heights over their two ends within 0.008 eV of this program's on average (1.0% of their mean size), and 0.04 eV at worst."], "outcome": "On the lowest proposed path DFT couldn't converge this step's saddle, so the barrier is only an estimate, which may be too high or too low. The top is no stationary point: DFT relaxed it with its reacting coordinates held where PET-MAD's path was highest, and with springs on any other bond within the adsorbate that was about to part. Its distances from the slab were held too, as a first relaxation slid away from that point or was otherwise unsound. ", "in_rev-vdW-DF2": {"apart": {"Ir(Me-amd)(CO)2*": "Ir to 1 Ir; N to 1 Ir (×2); C to 1 Ir", "O*": "O to 3 Ir"}, "at_the_top": {"bonds_to_the_slab_Å": {"Ir1–Ir(s)": [2.63, 2.77, 2.83], "N6–Ir(s)": [2.04], "O21–Ir(s)": [2.02, 2.05, 2.05]}, "own_bonds_Å": {"C2–N6": 1.46, "N6–C7": 1.38, "C7–C8": 1.5, "C7–N12": 1.3, "N12–C13": 1.45, "Ir1–C17": 1.85, "C17–O18": 1.15, "Ir1–C19": 1.85, "C19–O20": 1.15}, "bader_charge_e": -0.54, "bader_charges_e": {"Ir1": 0.51, "C2": 0.3, "N6": -0.99, "C7": 1.04, "C8": 0.02, "N12": -1.09, "C13": 0.33, "C17": 0.96, "O18": -1.09, "C19": 0.98, "O20": -1.09, "O21": -0.79}, "work_function_eV": {"the_layer_alone": 6.26, "with_it": 5.3}, "wavenumbers_cm-1": "76i 5i 23 52 53 76 81 94 102 112 118 132 153 180 198 221 242 295 337 353 370 377 386 405 445 481 489 508 521 540 543 619 803 940 992 1023 1050 1062 1093 1110 1126 1275 1346 1379 1394 1407 1418 1423 1428 1436 1450 1539 1989 2033 2909 2916 2944 2978 2980 3018 3019 3023 3055", "to_the_nearest_spectators_Å": ["H5–O(l) 2.24", "H4–O(l) 2.41", "O21–O(l) 2.77"]}}, "notes": ["Some of the clean face's values are from a cell of another width.", "The clean face's top is no saddle."], "run_times": ["a search for a fragment's layers with the learned potential PET-MAD (179 atoms): 2,130 s on 16 vCPUs (AMD EPYC).", "anneals by molecular dynamics, and relaxations with a learned potential, and not DFT (162 atoms): 146 s on one shared H100.", "relaxations with a learned potential, and not DFT (162 atoms): 1 s on one shared H100.", "rev-vdW-DF2 relaxation of a slab in our DFT code, 4 runs (162 atoms): 179 to 242 s each on 16 vCPUs (AMD EPYC).", "a run of our DFT code that needed more memory, 3 runs (162 to 183 atoms): 199 to 470 s each on 16 vCPUs (AMD EPYC, Intel Xeon).", "rev-vdW-DF2 single point on a slab in our DFT code, with a search for lower electronic states, 3 runs (162 to 183 atoms): 805 to 1,369 s each on 32 vCPUs (AMD EPYC, Intel Xeon).", "a search for a fragment's poses with the learned potential PET-MAD (170 atoms): 3,272 s on 16 vCPUs (AMD EPYC).", "a search for a step's saddles with the learned potential PET-MAD, 2 runs (171 to 183 atoms): 3,482 to 15,085 s each on 16 vCPUs (AMD EPYC, Intel Xeon).", "a search for a fragment's poses among spectators with the learned potential PET-MAD (182 atoms): 1,852 s on 16 vCPUs (Intel Xeon).", "rev-vdW-DF2 search for a saddle and its ends in our DFT code, with the learned potential PET-MAD choosing the steps (183 atoms): 19,297 s on 16 vCPUs (Intel Xeon).", "r²SCAN+rVV10 single point on a slab in our DFT code, with a search for lower electronic states, 2 runs (162 to 183 atoms): 582 to 1,171 s each on 16 vCPUs (AMD EPYC, Intel Xeon).", "optB88-vdW single point on a slab in our DFT code, with a search for lower electronic states, 2 runs (162 to 183 atoms): 315 to 551 s each on 16 vCPUs (AMD EPYC, Intel Xeon).", "RPBE single point on a slab in our DFT code, with a search for lower electronic states, 2 runs (162 to 183 atoms): 204 to 372 s each on 16 vCPUs (Intel Xeon).", "rev-vdW-DF2 single point on a slab in our DFT code, with a search for lower electronic states (162 atoms): 308 s on 16 vCPUs (Intel Xeon).", "rev-vdW-DF2 relaxation of a held top in our DFT code, with the learned potential PET-MAD choosing the steps (183 atoms): 477 s on 16 vCPUs (Intel Xeon).", "rev-vdW-DF2 force constants of an adsorbate by finite differences in our DFT code, 4 runs (183 atoms): 2,638 to 3,719 s each on 16 vCPUs (Intel Xeon)."]}